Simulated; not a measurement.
{"formula": "Pd2HfIn", "space_group": "Fm-3m", "property": "relaxed structure and ground state", "method": {"name": "B3LYP", "program": "dft", "in_general": "The crystal is relaxed with density functional theory in a plane-wave PAW code, using B3LYP, a hybrid functional that was fitted to molecules, with a fifth of exact exchange, with spin. DFT starts from a learned potential's guess (PET-MAD or PET-OMat) where that lies near the starting structure, and from the starting structure too where the guess goes far. A few collinear magnetic orders are tried wherever a moment survives, and the relaxation keeps the starting symmetry unless such an order lowers it. All this is at 0 K, for perfectly ordered crystals, without zero-point energy, spin–orbit coupling, a Hubbard U or long-range dispersion forces. Here r²SCAN relaxes each crystal first and searches its magnetic orders. B3LYP then relaxes it again on a coarser k-mesh, and its energy is corrected to the usual mesh by the change that r²SCAN shows between the two. In HSE06, where we tested it, that leaves an error of about 2 meV per atom in an insulator, and up to 20 in a metal. Where both functionals give a crystal no moments and a gap of over 0.15 eV, and r²SCAN shows that the coarser mesh displaces its structure, that is corrected in the same way."}, "notes": ["B3LYP began from r²SCAN's result, and ran on a coarser k-mesh. Its energy is corrected to the usual mesh by the change that r²SCAN shows between the two, which in a metal leaves it uncertain by 5 to 20 meV per atom."], "structure": {"cell": {"a": 6.644}, "sites": [["Pd", "8c", 0.25, 0.25, 0.25], ["Hf", "4a", 0, 0, 0], ["In", "4b", 0.5, 0.5, 0.5]], "relaxed_in": "B3LYP", "starting_structure": "a calculated one from the Materials Cloud three-dimensional crystals database, as copied in the data set Massive Atomic Diversity", "before_relaxation": {"space_group": "Fm-3m", "cell": {"a": 6.502}, "sites": [["Pd", "8c", 0.25, 0.25, 0.25], ["Hf", "4a", 0, 0, 0], ["In", "4b", 0.5, 0.5, 0.5]]}}, "values": {"volume_Å3_per_atom": 18.33, "density_g_per_cm3": 11.46, "formation_energy_eV_per_atom": -0.76, "band_gap_eV": 0.0, "magnetic_order": "none"}, "notes_on_the_results": {"notes": ["Relaxed Pd₂HfIn: space group Fm-3m, 4 atoms in the primitive cell, 18.33 Å³ per atom, 11.46 g/cm³", "Neighbours: Pd has 4 In at 2.88 Å, 4 Hf at 2.88 Å and 6 Pd at 3.32 Å. Hf has 8 Pd at 2.88 Å and 6 In at 3.32 Å. In has 8 Pd at 2.88 Å and 6 Hf at 3.32 Å.", "Formation energy: −0.760 eV per atom, from fcc Pd (space group Fm-3m, ferromagnetic in the lowest state that our search found in B3LYP, unlike the real metal), hcp Hf (space group P6_3/mmc) and tetragonal In (space group I4/mmm).", "Magnetism: no moments. No lower state with moments came from a search in r²SCAN, or from a start with high spins in B3LYP.", "r²SCAN had relaxed the crystal to 17.53 Å³ per atom.", "Band gap (B3LYP): none, so it is a metal."]}, "run_times": {"this_calculation": ["r²SCAN single point, 10 runs: from 4 s (4 atoms, 7×7×7 k-mesh) to 13 s (8 atoms, 256 k-points, spin-polarised, light settings) on 4 vCPUs (AMD EPYC), summing to 81 s.", "r²SCAN relaxation, 2 runs (4 atoms): 9 s (8×8×8 k-mesh, 4 steps) and 17 s (15×15×15 k-mesh, 2 steps) on 4 vCPUs (AMD EPYC).", "B3LYP single point, 3 runs (4 atoms, 7×7×7 k-mesh): from 26 s to 1.8 min (spin-polarised) on 16 vCPUs, summing to 3.3 min.", "B3LYP relaxation (4 atoms, 7×7×7 k-mesh, 5 steps): 1.7 min on 16 vCPUs (AMD EPYC).", "Together these used 87 vCPU-minutes."]}}